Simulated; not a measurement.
{"formula": "Ra3MnNb2O9", "space_group": "P-3m1", "property": "magnetocrystalline anisotropy and orbital moments", "method": {"name": "r²SCAN with spin–orbit coupling, in the projected form, by second variation", "program": "dft", "known_error": "On insulators with first-row d³ or high-spin d⁵ ions in our tests, it missed the measured anisotropy by up to 0.35 meV per magnetic atom. On eight of those in the DFT code, second variation missed by up to 0.13 meV, which was half of that crystal's measured value, and gave the wrong sign for one with a tiny anisotropy. r²SCAN has no unique form for spins that can tilt. On 60 random magnets with small cells, in the DFT code but with older PAW data and coarser k-meshes, the spin–orbit part in its multicollinear form, which we trust less, differed from the projected form's by a median of 21%, and had the other sign for 6. In the projected form, second variation came within 10% of self-consistent runs for 56 of the 58 of those that had both."}, "notes": ["These values belong to the calculated collinear order, which may well not be the real one, and another order would have others.", "Spin–orbit coupling is added to the collinear state by second variation. In r²SCAN the spin moments within atomic spheres are Mn ±4.25 μB. This calculation leaves out the U, so its moments and gap differ from the ground state's. Without spin–orbit coupling, and on a rough k-mesh, the gap is about 1.9 eV.", "With so heavy an element, second variation can be a third off a self-consistent result.", "The anisotropy is for 0 K, and includes the dipolar energy. We haven't tested the orbital moments against measurements.", "The remaining notes are on the crystal's structure and ground state.", "Nearly all the compounds of Ra from which the hull is built are copies of like elements' compounds, so a missing competing phase is likelier than usual.", "In our tests on oxides of divalent Mn or Ni, the gap in r²SCAN with a U was mostly too narrow, by up to 1.8 eV.", "r²SCAN+U can choose the wrong magnetic order, or give one to a crystal that really has none."], "structure": {"cell": {"a": 5.907, "c": 7.257}, "sites": [["Ra", "1a", 0, 0, 0], ["Ra", "2d", "1/3", "2/3", 0.3338], ["Mn", "1b", 0, 0, 0.5], ["Nb", "2d", "1/3", "2/3", 0.8259], ["O", "3e", 0.5, 0, 0], ["O", "6i", 0.1755, 0.8245, 0.6806]], "relaxed_in": "r²SCAN+U (U = 1.7 eV on Mn)", "starting_structure": "a guess, made by putting other elements into another crystal's structure, with its cell estimated from like compounds, by learned potentials and a fit to DFT's volumes"}, "values": {"anisotropy_constant_MJ_per_m3": 0.0075, "anisotropy_energy_meV_per_magnetic_atom": 0.01, "easy_axis": "[−0.02 −0.05 1]", "hard_axis": "[0.50 1 0.02]", "direction_is_clear_of_the_known_error": false, "orbital_moments_μB": {"spins along [−0.02 −0.05 1]": {"Mn": 0.002}, "spins along a": {"Mn": 0.003}}}, "ground_state": {"method": "r²SCAN+U", "program": "dft", "energy_above_hull_meV_per_atom": 0, "magnetic_order": "antiferromagnetic"}, "notes_on_the_results": {"notes": ["In the calculated order, spins are opposed in 2/3 of the Mn–Mn pairs at 5.91 Å and in none at 7.26 Å. The real crystal's pattern can be another.", "The easiest direction comes out as [−0.02 −0.05 1]. Spins along a cost 0.0102 meV per magnetic atom more, and along [0.50 1 0.02], the hardest, 0.0473. The barrier between the first two is K = 0.0075 MJ/m³. K is less than semilocal functionals usually miss by in an insulator, so which direction is easier isn't settled. The order has less symmetry than the crystal, and this is for the domain whose spins are reversed by the shortest step along [110] and kept by that along a.", "In meV per magnetic atom, the energy along a less that along [−0.02 −0.05 1] is made of +0.0126 from spin–orbit coupling in second variation and −0.0024 from the dipolar fields between the atoms (without a sample's shape). Half the change in each element's spin–orbit energy is Ra +0.0056, Mn +0.0096, Nb −0.0027, O −0.0001. That splits what two elements cause together equally between them, and would add up to the first part if second order were exact.", "Orbital moments are means over a site's atoms, projected on orthogonalised (Löwdin) atomic orbitals, in second variation, and positive where parallel to the atom's spin.", "The dipolar part is summed over the spin density of the run without spin–orbit coupling. It leaves out each atom's field on itself, taking an atom to be all the points that lie nearest to it. With touching spheres as the atoms, it would be −0.0039 meV per magnetic atom, in place of −0.0024.", "In its projected form, r²SCAN sees the spin density only along the direction that is being tested, so a tilt of the spins away from that direction has no exchange field.", "The finest k-mesh has 192 points, with a smearing of 0.05 eV. The directions are compared by their free energies at that smearing. The PAW data and the cutoff, of 594 eV, are the defaults of the DFT code."]}, "run_times": {"this_property": ["r²SCAN single point (30 atoms, 24 k-points, spin-polarised): 45 s on 8 vCPUs (Intel Xeon).", "NumPy and SciPy, dipolar sum over the spin density: 24 s on 8 vCPUs (Intel Xeon).", "r²SCAN single point with force-theorem magnetic anisotropy, continued from the converged state, 2 runs (30 atoms, 24 k-points, spin-polarised): 95 s and 6.3 min (192-point k-mesh for the non-self-consistent bands) on 8 vCPUs (Intel Xeon).", "Together these used 73 vCPU-minutes."]}}